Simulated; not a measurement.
{"formula": "Li4Mn3Fe(BO3)4", "space_group": "P1", "property": "relaxed structure and formation energy", "method": {"name": "r²SCAN+U (U = 1.7 eV on Mn and 2.5 eV on Fe)", "program": "dft", "known_error": "On oxides and halides with a U in our tests, it missed measured formation enthalpies by 0.03 eV per atom and volumes by 1% on average. Its competing phases and elements may have used any of our builds. Put on one zero, their energies agreed within 0.13 meV per atom in nine of ten, but about one magnetic run in fifty ended in another state."}, "notes": ["A learned potential took the relaxation's first steps, and DFT finished it. No distortion of lower symmetry was looked for, except any that an order of spins or orbitals brings, so the crystal may be unstable against one.", "The hull is built from a list of measured and predicted phases of these elements, in the same method. Most of those were relaxed by a learned potential and then loosely by DFT, which in a few left the potential's cell as it was.", "The energies of the metals with a U, and of O₂, F₂ and Cl₂, each have a shift that is fitted to measured formation enthalpies.", "A label such as Li1 counts that element's sites, in the structure's order.", "The relaxed crystal is itself among the listed phases, one from the Materials Project.", "Its gap is called direct or indirect in the zone of the magnetic cell, which is twice as large as the crystal's primitive cell and folds its bands.", "In our tests on oxides, the gap in r²SCAN with a U missed measured ones by 0.5 eV on average, and was about as often too wide as too narrow.", "r²SCAN+U can choose the wrong magnetic order, or give one to a crystal that really has none."], "caution": "Some of these results are doubtful; see the notes after them.", "structure": {"cell": {"a": 5.164, "b": 5.181, "c": 10.282, "alpha": 90.78, "beta": 90.65, "gamma": 119.78}, "sites": [["Li", "1a", 0, 0, 0], ["Li", "1a", 0.0144, 0.9914, 0.4994], ["Li", "1a", 0.6736, 0.6862, 0.7478], ["Li", "1a", 0.6961, 0.66, 0.2489], ["Mn", "1a", 0.3443, 0.6652, 0.0327], ["Mn", "1a", 0.3473, 0.0139, 0.7825], ["Mn", "1a", 0.6824, 0.3347, 0.5308], ["Fe", "1a", 0.0333, 0.3321, 0.2829], ["B", "1a", 0.0089, 0.339, 0.7899], ["B", "1a", 0.3494, 0.6724, 0.5387], ["B", "1a", 0.3502, 0.9983, 0.2895], ["B", "1a", 0.6831, 0.333, 0.0422], ["O", "1a", 0.0732, 0.9739, 0.3042], ["O", "1a", 0.1072, 0.4059, 0.4971], ["O", "1a", 0.2831, 0.5892, 0.8193], ["O", "1a", 0.3126, 0.9148, 0.5688], ["O", "1a", 0.3711, 0.7526, 0.2514], ["O", "1a", 0.4167, 0.0912, -0.0006], ["O", "1a", 0.6052, 0.2683, 0.3166], ["O", "1a", 0.6261, 0.6998, 0.554], ["O", "1a", 0.71, 0.6092, 0.0568], ["O", "1a", 0.7719, 0.3727, 0.7483], ["O", "1a", 0.9269, 0.2979, 0.0721], ["O", "1a", 0.9757, 0.0615, 0.8055]], "relaxed_in": "r²SCAN+U (U = 1.7 eV on Mn and 2.5 eV on Fe)", "before_relaxation": {"source": "a calculated one from the Materials Project", "space_group": "P1", "cell": {"a": 5.236, "b": 5.249, "c": 10.496, "alpha": 91.01, "beta": 90.78, "gamma": 119.78}, "sites": [["Li", "1a", 0, 0, 0], ["Li", "1a", 0.0108, 0.9912, 0.5002], ["Li", "1a", 0.6702, 0.6867, 0.7489], ["Li", "1a", 0.6967, 0.6592, 0.249], ["Mn", "1a", 0.3424, 0.6641, 0.035], ["Mn", "1a", 0.3467, 0.0145, 0.7843], ["Mn", "1a", 0.6794, 0.3338, 0.5321], ["Fe", "1a", 0.0316, 0.3336, 0.2847], ["B", "1a", 0.0074, 0.3405, 0.7912], ["B", "1a", 0.3457, 0.6728, 0.5402], ["B", "1a", 0.3519, 0.9991, 0.2909], ["B", "1a", 0.6826, 0.332, 0.0429], ["O", "1a", 0.0774, 0.9782, 0.3047], ["O", "1a", 0.1032, 0.409, 0.4976], ["O", "1a", 0.2783, 0.5909, 0.8215], ["O", "1a", 0.3118, 0.9155, 0.5707], ["O", "1a", 0.37, 0.7528, 0.253], ["O", "1a", 0.4196, 0.0895, 0.0001], ["O", "1a", 0.6062, 0.2661, 0.3184], ["O", "1a", 0.6188, 0.6961, 0.5553], ["O", "1a", 0.7068, 0.6056, 0.0568], ["O", "1a", 0.7698, 0.3709, 0.7495], ["O", "1a", 0.9264, 0.2996, 0.074], ["O", "1a", 0.978, 0.0661, 0.806]]}}, "values": {"formation_energy_eV_per_atom": -2.386, "energy_above_hull_meV_per_atom": 3, "band_gap_eV": 3.29, "gap_is_direct": true, "least_direct_gap_eV": 3.29, "density_g_per_cm3": 3.36, "volume_Å3_per_atom": 9.95, "magnetic_order": "antiferromagnetic", "kind_of_order_is_decided_in_this_method": true, "net_moment_μB_per_formula_unit": 0.0, "dimensions_of_bonding": 3, "is_polar": true, "nearest_neighbours_Å": {"B–O": 1.37, "Li–O": 1.87, "Fe–O": 1.98, "Mn–O": 2.06}, "neighbours": {"Li1, Li2, Li3 and Li4": "4 O at 1.87 to 2.04 Å [LiO₄ tetrahedron, angles 93 to 118°]", "Mn1, Mn2 and Mn3": "5 O at 2.06 to 2.28 Å [MnO₅ trigonal bipyramid]", "Fe": "5 O at 1.98 to 2.23 Å [FeO₅ trigonal bipyramid]", "B1, B2, B3 and B4": "3 O at 1.37 to 1.39 Å", "O1": "1 B at 1.38 Å, 2 Li at 1.89 and 2.04 Å and 1 Fe at 1.98 Å", "O2, O5, O7 and O11": "1 B at 1.38 to 1.39 Å, 1 Li at 1.90 to 1.98 Å, 1 Mn at 2.07 to 2.28 Å and 1 Fe at 2.04 to 2.23 Å", "O3, O4, O6 and O10": "1 B at 1.38 to 1.39 Å, 1 Li at 1.90 to 1.97 Å and 2 Mn at 2.08 to 2.26 Å", "O8, O9 and O12": "1 B at 1.37 Å, 2 Li at 1.87 to 2.04 Å and 1 Mn at 2.06 to 2.07 Å"}, "shortest_distances_of_other_pairs_Å": {"Li–Fe": 2.83, "Li–Mn": 2.86, "Li–Li": 3.04, "Mn–Fe": 3.1, "Mn–Mn": 3.13}, "lowest_mixture_of_other_formulas": [{"formula": "LiMnBO3", "space_group": "P-6", "share_of_atoms": 0.667, "formation_energy_eV_per_atom": -2.437, "structure_is_from": "the Materials Project"}, {"formula": "LiBO2", "space_group": "I-42d", "share_of_atoms": 0.222, "formation_energy_eV_per_atom": -2.636, "structure_is_from": "the Materials Project"}, {"formula": "MnFe2O4", "space_group": "Fd-3m", "share_of_atoms": 0.097, "formation_energy_eV_per_atom": -1.826}, {"formula": "Fe", "share_of_atoms": 0.014}], "energy_above_that_mixture_meV_per_atom": 3}, "notes_on_the_results": {"notes": ["Through its 4 O, each Li shares edges with 0 to 1 Mn and 0 to 1 Fe, and corners with 2 Li (Li–O–Li 101 to 104°), 1 to 4 Mn, 0 to 3 Fe and 4 B. Through their 5 O, Mn1 and Mn3 each share edges with 1 Li, 1 Mn and 1 Fe, and corners with 4 Li and 5 B. Through its 5 O, Mn2 shares edges with 1 Li and 2 Mn, and corners with 4 Li and 5 B. Through its 5 O, Fe shares edges with 1 Li and 2 Mn, and corners with 4 Li and 5 B. Through its 3 O, B1 shares corners with 4 Li and 5 Mn. Through their 3 O, B2 and B4 each share corners with 4 Li, 4 Mn and 1 Fe. Through its 3 O, B3 shares corners with 4 Li, 2 Mn and 3 Fe.", "The formation energy is relative to bcc Li, Mn's fitted energy, Fe's fitted energy, α-rhombohedral B and O₂'s fitted energy.", "The lowest calculated mixture of competing phases rests on the fitted energy of Fe, with which that metal's compounds are usually off by 0.1 eV for each of its atoms, and seldom by over 0.3. Alloys and other metal-rich compounds of Fe are left out in r²SCAN+U, and one of them might lower the mixture.", "Occupations of the d shells' natural orbitals, out of 1 for each spin, with U = 2.5 eV on Fe and 1.7 eV on Mn: Mn1, majority 1.00 × 2, 0.99 × 3 and minority 0.09, 0.07, 0.06, 0.03 × 2; Mn2, majority 1.00 × 2, 0.99 × 3 and minority 0.09, 0.06 × 2, 0.03 × 2; Mn3, majority 1.00 × 2, 0.99 × 3 and minority 0.09, 0.07, 0.06, 0.03 × 2; Fe, majority 1.00 × 3, 0.99 × 2 and minority 0.98, 0.10, 0.07, 0.06, 0.04.", "The electrons with a U may settle in several states, and this is the lowest that a search found in this cell."]}, "run_times": {"relaxation_and_ground_state": ["The learned potential PET-OMat, first guess at the structure, which DFT may not use (24 atoms): 16 s on 4 vCPUs (AMD EPYC).", "r²SCAN+U single point, 48 runs (spin-polarised): from 19 s (24 atoms, 32 k-points, light settings) to 5.1 min (24 atoms, 168 k-points) on 4 vCPUs, summing to 58 min.", "r²SCAN+U single point, 2 runs (48 atoms, 84 k-points, spin-polarised): 53 s to 1.7 min each on 16 vCPUs.", "r²SCAN+U search for the lowest filling of the orbitals, 2 runs (spin-polarised, light settings): 37 s (48 atoms, 6 k-points) and 1.7 min (24 atoms, 12 k-points) on 4 vCPUs.", "r²SCAN+U relaxation (24 atoms, 50 k-points, spin-polarised, 6 steps): 2.3 min on 4 vCPUs (Intel Xeon 6975P-C).", "r²SCAN+U relaxation, 2 runs (spin-polarised, 5 steps): 64 s (24 atoms, 168 k-points) and 2.4 min (48 atoms, 84 k-points) on 16 vCPUs (AMD EPYC).", "r²SCAN+U relaxation (48 atoms, 84 k-points, spin-polarised, 5 steps): 10 s on one H100 GPU.", "r²SCAN+U single point with band energies (48 atoms, 84 k-points, bands at 103 k-points, spin-polarised): 2.6 min on 16 vCPUs (AMD EPYC).", "r²SCAN+U single point with band energies (48 atoms, 84 k-points, bands at 7 k-points, spin-polarised): 5 s on one H100 GPU.", "Together these used 6.5 vCPU-hours and 16 s of an H100."]}}